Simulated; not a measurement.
{"formula": "Y2Al", "space_group": "P6_3/mmc", "property": "electric field gradients and quadrupole couplings", "method": {"name": "r²SCAN", "program": "dft", "known_error": "These runs use the DFT code's usual PAW data, as the ground state did."}, "notes": ["The gradients are for atoms at rest. Vzz is the tensor's principal value of largest size. A coupling is the size of eQVzz/h, for the isotope's tabulated quadrupole moment Q (Stone, IAEA, INDC(NDS)-0833, 2021). A site's number counts its element's sites in the structure's order.", "The gradients are those of the magnetic state, whose order, uneven filling of the orbitals or slight distortion can give a site a gradient or an asymmetry that the structure's symmetry forbids. Where it makes a site's atoms differ, the largest is given. An NQR line leaves out the hyperfine field of that order, which would split it."], "caution": "Some of these results are doubtful; see the notes after them.", "values": {"sites": {"Y1": {"Vzz_1e21_V_per_m2": -1.62, "asymmetry": 0.0}, "Y2": {"Vzz_1e21_V_per_m2": 0.94, "asymmetry": 0.0}, "Al": {"Vzz_1e21_V_per_m2": 0.71, "asymmetry": 0.0, "Vzz_axis": "along c (towards a neighbouring Y)", "isotope": "27Al", "quadrupole_coupling_size_MHz": 2.51, "highest_NQR_line_MHz": 0.752}}}, "structure": {"cell": {"a": 5.258, "c": 6.684}, "sites": [["Y", "2a", 0, 0, 0], ["Y", "2c", "1/3", "2/3", 0.25], ["Al", "2d", "1/3", "2/3", 0.75]], "relaxed_in": "r²SCAN", "starting_structure": "a calculated one from the Alexandria database"}, "ground_state": {"method": "r²SCAN", "program": "dft", "energy_above_hull_meV_per_atom": 14, "magnetic_order": "ferromagnetic", "kind_of_order_is_decided_in_this_method": false}, "notes_on_the_results": {"notes": ["By Löwdin's projections in the DFT code, Al's p orbital along the axis of Vzz holds 0.86 electrons, and the two across it 0.90 each on average. These counts move charge from anions to cations, so they compare only between sites with like neighbours, and to about 0.03 electron. In our tests an imbalance of under 0.2 electron followed the gradient poorly.", "At Y1 and Y2, a coarser mesh of k-points may change the gradient by up to a quarter, or by 0.04 × 10²¹ V/m² where it is small.", "The remaining notes are on the crystal's structure and ground state.", "The crystal lies 14 meV per atom above another structure of this formula, one from the Materials Project in space group Pnma.", "The magnetic order is undecided, since the lowest states are too close to rank with confidence. DFT often gives a metal weak moments that the real one lacks, so this one's may not be real."]}, "run_times": {"this_property": ["r²SCAN single point with electric field gradients (6 atoms, 3,072 k-points, spin-polarised): 94 s on 4 vCPUs (Intel Xeon).", "r²SCAN single point with electric field gradients on a coarser k-mesh as a check (6 atoms, 1,440 k-points, spin-polarised): 58 s on 4 vCPUs (Intel Xeon).", "r²SCAN single point (6 atoms, 800 k-points, spin-polarised): 33 s on 4 vCPUs (AMD EPYC).", "Together these used 12 vCPU-minutes."]}}